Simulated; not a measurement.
{"formula": "NaMn2CrF8", "space_group": "Cmmm", "property": "effective masses", "method": {"name": "r²SCAN+U without spin–orbit coupling or phonons, as the bare bands' conductivity masses, averaged over each edge's carriers at 300 K", "program": "The DFT code and BoltzTraP2 26.3.1"}, "notes": ["A carrier's mass is the harmonic mean over directions.", "The distance to the next band is the least at one k-point, among the states within 0.1 eV of the edge.", "A density-of-states mass is that of one band with both spins which would hold as many carriers.", "The moments are held in their order, which a real crystal may have lost at 300 K. Another order, even of nearly the same energy, can halve or double a heavy mass.", "Values are capped at 50 mₑ. A heavier mass is only rough, and the interpolation's noise can make it far too light.", "These masses can depend strongly on the U, and with the same U two codes differed by a quarter in one of our tests. Real carriers in such a crystal may hop as small polarons, which are left out.", "Coordinates of k are in the reciprocal axes of the conventional cell.", "The remaining notes are on the crystal's structure and ground state.", "In our tests on five chlorides and bromides, the gap in r²SCAN with a U was up to 1.5 eV too narrow. We have tested no fluoride, whose gap may be several eV too narrow.", "r²SCAN+U can choose the wrong magnetic order, or give one to a crystal that really has none."], "caution": "Some of these results are doubtful; see the notes after them.", "values": {"electron_mass_mₑ": 2.4, "electron_masses_by_direction_mₑ": {"along b": 1.1, "along a": 4.3, "along c": 10}, "electron_density_of_states_mass_mₑ": 1.9, "effective_density_of_conduction_states_at_300_K_per_cm3": 6.7e+19, "conduction_bottom_at": "zone-boundary point k = (0, 1, 0)", "distance_to_the_next_conduction_band_of_its_spin_eV": 0.45, "distance_to_the_conduction_bottom_of_the_other_spin_eV": 1.35, "hole_mass_mₑ": 3.6, "hole_masses_by_direction_mₑ": {"along c": 1.6, "along b": 4.6, "along a": "over 50"}, "hole_density_of_states_mass_mₑ": 4.8, "effective_density_of_valence_states_at_300_K_per_cm3": 2.6e+20, "valence_top_at": "zone-boundary point k = (0, 1, 0)", "distance_to_the_next_valence_band_of_its_spin_eV": 0.26, "distance_to_the_valence_top_of_the_other_spin_eV": "over 3"}, "structure": {"cell": {"a": 6.802, "b": 6.833, "c": 6.585}, "sites": [["Na", "2a", 0, 0, 0], ["Mn", "4l", 0, 0.5, 0.2478], ["Cr", "2d", 0, 0, 0.5], ["F", "4i", 0, 0.3133, 0], ["F", "4j", 0, 0.2859, 0.5], ["F", "8o", 0.1935, 0, 0.2892]], "relaxed_in": "r²SCAN+U (U = 1.7 eV on Mn and 1 eV on Cr)", "starting_structure": "a calculated one from the Alexandria database"}, "ground_state": {"method": "r²SCAN+U", "program": "dft", "energy_above_hull_meV_per_atom": 15, "magnetic_order": "ferromagnetic"}, "notes_on_the_results": {"notes": ["Holes, whose edge lies at the zone-boundary point k = (0, 1, 0): 1.63 mₑ along c, 4.63 along b and 210 along a, with a harmonic mean of 3.60. Their density-of-states mass, that of one band with both spins which would hold as many carriers as all their valleys do, is 4.80 mₑ. At the edge's own wavevector, the next band of its spin lies 0.35 eV lower. Among the states within 0.1 eV of the edge, that vertical distance falls to about 0.26 eV. The other spin's edge lies about 3.03 eV lower."], "on_the_method": {"known_error": "We have no test on magnets or on bands as narrow as its holes', whose masses depend strongly on the functional and the U, and whose real carriers often hop as small polarons."}}, "run_times": {"this_property": ["r²SCAN+U single point with band energies, 5 runs (12 atoms, 256 k-points, spin-polarised): from 10 s (bands at 320 k-points) to 31 s (bands at 281 k-points) on 16 vCPUs, summing to 1.8 min.", "BoltzTraP2, band interpolation and Boltzmann transport (12 atoms, 5 bands, 576 irreducible k-points): 7 s on 4 vCPUs (AMD EPYC).", "Together these used 29 vCPU-minutes."]}}